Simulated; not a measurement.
{"formula": "K3AuO2", "space_group": "P4_2/mnm", "property": "Bader charges", "method": {"name": "r²SCAN, with Bader's analysis of the density", "program": "our DFT code", "known_error": "In our tests on over 100 crystals, our DFT code's and VASP's mean charges of an element differed by 0.01 e in the median, and by about 0.3 e at most, in perchlorates, where our DFT code's match a calculation with all the electrons."}, "notes": ["A Bader charge is not an oxidation state: in a salt it's usually smaller, and in an alloy it also counts how the atoms share the space.", "Our own script averages the atoms' charges, and gives any maximum of the density on a bond between two like atoms of a non-metal or metalloid to those atoms.", "The values leave out spin–orbit coupling.", "The remaining notes are on the crystal's structure and ground state.", "In our tests on compounds of Rh, Ir, Pd, Pt or Au with oxygen or a halogen, the gap in r²SCAN was typically 30 to 50% narrower than HSE06's, which may itself be too wide.", "With spin–orbit coupling a gap in r²SCAN is usually too narrow, so it needn't be nearer the real one than the gap without."], "caution": "The crystal's structure or ground state is in some doubt; see the notes after the results.", "structure": {"cell": {"a": 6.26, "c": 6.83}, "sites": [["K", "2a", 0, 0, 0], ["K", "4d", 0, 0.5, 0.25], ["Au", "2b", 0, 0, 0.5], ["O", "4f", 0.2751, 0.2751, 0]], "relaxed_in": "r²SCAN", "starting_structure": "a calculated one from the Open Quantum Materials Database"}, "values": {"mean_charges_e": {"K": 0.81, "Au": 0.06, "O": -1.24}, "mean_basin_volumes_Å3": {"K": 21.1, "Au": 34.6, "O": 17.9}}, "ground_state": {"method": "r²SCAN", "program": "our DFT code", "energy_above_hull_meV_per_atom": 12, "magnetic_order": "none"}, "notes_on_the_results": {"notes": ["The remaining notes are on the crystal's structure and ground state.", "The crystal lies 12 meV per atom above another structure of this formula, one built by analogy with a form of K₃CuO₂, in space group P4_12_12."]}, "run_times": {"this_property": ["Our DFT code, r²SCAN single point with Bader charges (12 atoms, 150 k-points): 18 s on 4 vCPUs (Intel Xeon)."]}}